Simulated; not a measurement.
{"series": "Ag adatoms on free-standing monolayers", "what_changes": "the monolayer", "about": "These values are gathered from the members' own records, and the series may have further members that aren't given here. A pair of members is compared in the methods that have both. The methods disagree on it if two put it in opposite orders, each by more than any stated margin, and it's otherwise too close to tell if one is within that margin. Signs are counted likewise. A percentage is null where the mean size is within the margin. Agreement between methods doesn't show that they're right.", "quantities": [{"quantity": "barrier for hopping, in the easiest direction, in eV", "methods_and_checks": ["Plane-wave PAW in the DFT code. Sites and paths were searched on a learned potential that was corrected to each member's first method, and were converged in every semilocal one, while any hybrid's values are single points. A barrier for hopping is the highest saddle on the lowest route that was found from the adatom's lowest site to a copy of it, less that site's energy. On flat faces, mostly of metals, r²SCAN+rVV10's barriers have a median error of 26% against 87 measurements, which misses our mark of 20%. Only 9 of them weren't on metals."], "members": [{"member": "graphene", "note": "Its own record lists a doubt.", "r²SCAN+rVV10": 0.002, "rev-vdW-DF2": 0.0, "PBEsol": 0.002}, {"member": "monolayer 1T-HfSe₂", "note": "Its own record lists a doubt.", "r²SCAN+rVV10": 0.216, "rev-vdW-DF2": 0.213, "PBEsol": 0.256, "HSE06": 0.189}, {"member": "monolayer 1T-HfS₂", "note": "Its own record lists a doubt.", "r²SCAN+rVV10": 0.159, "rev-vdW-DF2": 0.155, "PBEsol": 0.2, "HSE06": 0.135}, {"member": "monolayer 1T-PtS₂", "note": "Its own record lists a doubt.", "r²SCAN+rVV10": 0.216, "rev-vdW-DF2": 0.17, "PBEsol": 0.193, "HSE06": 0.191}, {"member": "monolayer 1T-SnS₂", "note": "Its own record lists a doubt.", "r²SCAN+rVV10": 0.293, "rev-vdW-DF2": 0.279, "PBEsol": 0.329, "HSE06": 0.233}, {"member": "monolayer 1T-ZrS₂", "note": "Its own record lists a doubt.", "r²SCAN+rVV10": 0.17, "rev-vdW-DF2": 0.156, "PBEsol": 0.271, "HSE06": 0.097}, {"member": "monolayer MoSe₂", "r²SCAN+rVV10": 0.077, "rev-vdW-DF2": 0.066, "PBEsol": 0.085, "HSE06": 0.055}, {"member": "monolayer MoS₂", "r²SCAN+rVV10": 0.071, "rev-vdW-DF2": 0.059, "PBEsol": 0.075, "HSE06": 0.048}, {"member": "monolayer WSe₂", "r²SCAN+rVV10": 0.063, "rev-vdW-DF2": 0.058, "PBEsol": 0.076, "HSE06": 0.041}, {"member": "monolayer WS₂", "r²SCAN+rVV10": 0.058, "rev-vdW-DF2": 0.053, "PBEsol": 0.068, "HSE06": 0.04}, {"member": "monolayer h-BN", "note": "Its own record lists a doubt.", "r²SCAN+rVV10": 0.005, "rev-vdW-DF2": 0.003, "PBEsol": 0.011}], "agreement": {"margin": 0.02, "all methods": {"on_each_member's_sign": {"agree": 9, "disagree": 0, "too_close_to_tell": 2}, "on_each_pair's_order": {"agree": 43, "disagree": 2, "too_close_to_tell": 10}}, "rev-vdW-DF2 against r²SCAN+rVV10": {"on_each_member's_sign": {"agree": 9, "disagree": 0, "too_close_to_tell": 2}, "on_each_pair's_order": {"agree": 44, "disagree": 0, "too_close_to_tell": 11}, "mean_difference": -0.0107, "mean_absolute_difference_as_percent_of_the_mean_size": 8.9, "mean_absolute_difference_in_changes_between_members_as_percent_of_their_mean_size": 10.5}, "PBEsol against r²SCAN+rVV10": {"on_each_member's_sign": {"agree": 9, "disagree": 0, "too_close_to_tell": 2}, "on_each_pair's_order": {"agree": 43, "disagree": 1, "too_close_to_tell": 11}, "mean_difference": 0.0215, "mean_absolute_difference_as_percent_of_the_mean_size": 21.2, "mean_absolute_difference_in_changes_between_members_as_percent_of_their_mean_size": 31.1}, "HSE06 against r²SCAN+rVV10": {"on_each_member's_sign": {"agree": 9, "disagree": 0}, "on_each_pair's_order": {"agree": 28, "disagree": 0, "too_close_to_tell": 8}, "mean_difference": -0.0327, "mean_absolute_difference_as_percent_of_the_mean_size": 22.2, "mean_absolute_difference_in_changes_between_members_as_percent_of_their_mean_size": 19.4}}}, {"quantity": "adsorption energy, in eV", "methods_and_checks": ["Plane-wave PAW in the DFT code. Sites and paths were searched on a learned potential that was corrected to each member's first method, and were converged in every semilocal one, while any hybrid's values are single points. An adsorption energy is from the clean slab and the free atom, and is negative where the atom binds. Against 26 measured adsorption energies of metal atoms, nearly all on metals, r²SCAN+rVV10's median error is 26% (0.53 eV; always guessing the measured median gives 15%), and it binds too strongly in 21. That misses our mark of 10%."], "members": [{"member": "graphene", "note": "Its own record lists a doubt.", "r²SCAN+rVV10": -0.274, "rev-vdW-DF2": -0.18, "PBEsol": -0.103}, {"member": "monolayer 1T-HfSe₂", "note": "Its own record lists a doubt.", "r²SCAN+rVV10": -1.526, "rev-vdW-DF2": -1.354, "PBEsol": -1.749, "HSE06+D3(BJ)": -1.493}, {"member": "monolayer 1T-HfS₂", "note": "Its own record lists a doubt.", "r²SCAN+rVV10": -1.482, "rev-vdW-DF2": -1.311, "PBEsol": -1.703, "HSE06+D3(BJ)": -1.388}, {"member": "monolayer 1T-PtS₂", "note": "Its own record lists a doubt.", "r²SCAN+rVV10": -1.397, "rev-vdW-DF2": -1.193, "PBEsol": -1.373, "HSE06+D3(BJ)": -1.243}, {"member": "monolayer 1T-SnS₂", "note": "Its own record lists a doubt.", "r²SCAN+rVV10": -1.759, "rev-vdW-DF2": -1.704, "PBEsol": -1.939, "HSE06+D3(BJ)": -1.565}, {"member": "monolayer 1T-ZrS₂", "note": "Its own record lists a doubt.", "r²SCAN+rVV10": -1.756, "rev-vdW-DF2": -1.549, "PBEsol": -2.014, "HSE06+D3(BJ)": -1.609}, {"member": "monolayer MoSe₂", "r²SCAN+rVV10": -0.843, "rev-vdW-DF2": -0.697, "PBEsol": -0.819, "HSE06+D3(BJ)": -0.871}, {"member": "monolayer MoS₂", "r²SCAN+rVV10": -0.865, "rev-vdW-DF2": -0.711, "PBEsol": -0.823, "HSE06+D3(BJ)": -0.851}, {"member": "monolayer WSe₂", "r²SCAN+rVV10": -0.708, "rev-vdW-DF2": -0.588, "PBEsol": -0.694, "HSE06+D3(BJ)": -0.752}, {"member": "monolayer WS₂", "r²SCAN+rVV10": -0.704, "rev-vdW-DF2": -0.578, "PBEsol": -0.674, "HSE06+D3(BJ)": -0.714}, {"member": "monolayer h-BN", "note": "Its own record lists a doubt.", "r²SCAN+rVV10": -0.294, "rev-vdW-DF2": -0.192, "PBEsol": -0.139, "HSE06+D3(BJ)": -0.244}], "agreement": {"margin": 0.02, "all methods": {"on_each_member's_sign": {"agree": 11, "disagree": 0}, "on_each_pair's_order": {"agree": 51, "disagree": 1, "too_close_to_tell": 3}}, "rev-vdW-DF2 against r²SCAN+rVV10": {"on_each_member's_sign": {"agree": 11, "disagree": 0}, "on_each_pair's_order": {"agree": 51, "disagree": 0, "too_close_to_tell": 4}, "mean_difference": 0.141, "mean_absolute_difference_as_percent_of_the_mean_size": 13.4, "mean_absolute_difference_in_changes_between_members_as_percent_of_their_mean_size": 8.6}, "PBEsol against r²SCAN+rVV10": {"on_each_member's_sign": {"agree": 11, "disagree": 0}, "on_each_pair's_order": {"agree": 51, "disagree": 0, "too_close_to_tell": 4}, "mean_difference": -0.0384, "mean_absolute_difference_as_percent_of_the_mean_size": 11.6, "mean_absolute_difference_in_changes_between_members_as_percent_of_their_mean_size": 27.3}, "HSE06+D3(BJ) against r²SCAN+rVV10": {"on_each_member's_sign": {"agree": 10, "disagree": 0}, "on_each_pair's_order": {"agree": 42, "disagree": 0, "too_close_to_tell": 3}, "mean_difference": 0.0604, "mean_absolute_difference_as_percent_of_the_mean_size": 6.8, "mean_absolute_difference_in_changes_between_members_as_percent_of_their_mean_size": 16.5}}}]}